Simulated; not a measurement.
{"formula": "GeSb4Se7", "space_group": "P-3m1", "property": "Seebeck coefficient against doping and temperature", "of": {"carriers": "electrons"}, "method": {"name": "Boltzmann equation at a constant relaxation time, on HSE06's bands with spin–orbit coupling, as our own script fitted them to its levels and r²SCAN's", "program": "The DFT code and BoltzTraP2 26.3.1", "known_error": "In our tests on 16 doped crystals with gaps under 1 eV in r²SCAN, it missed 66 measured coefficients by 20 μV/K in the median, and nine in ten by under 70."}, "notes": ["BoltzTraP2 interpolated the bands from 53 k-points that symmetry leaves distinct, and misses further points near the edges by about 12 meV.", "The undoped values hang on the gap, and the coefficient above all on the assumption that electrons and holes have the same relaxation time. At 300 K they hold only for a perfect crystal, since a real one's defects can outnumber so few carriers.", "Each mass is that of one parabolic band with as many electrons and the same conductivity or Seebeck coefficient. Those are of the electrons alone, and count the undoped crystal's own among them.", "The values without an axis are for grains of all orientations side by side.", "While one sign of carrier conducts, the coefficient depends on how the relaxation time changes with energy, and not on its length. The second set of values has scattering in proportion to the density of states, which in doped crystals missed measurements by more, nearly always falling short, and sometimes had the wrong sign.", "Doping only moves the Fermi level in the static crystal's bands, which is crude at 10²¹ per cm³. Phonon drag and polarons are left out, and whether the crystal can be so doped or so heated isn't calculated.", "The remaining notes are on the crystal's structure and ground state.", "The ground state's two gaps alone don't show whether spin–orbit coupling has inverted the bands."], "caution": "Some of these results are doubtful; see the notes after them.", "structure": {"cell": {"a": 4.017, "c": 22.573}, "sites": [["Ge", "1a", 0, 0, 0], ["Sb", "2d", "1/3", "2/3", 0.1544], ["Sb", "2d", "1/3", "2/3", 0.4166], ["Se", "1b", 0, 0, 0.5], ["Se", "2c", 0, 0, 0.2228], ["Se", "2d", "1/3", "2/3", 0.6521], ["Se", "2d", "1/3", "2/3", 0.9298]], "relaxed_in": "r²SCAN+rVV10", "starting_structure": "a calculated one from the Alexandria database"}, "values": {"seebeck_coefficient_microvolt_per_K": null}, "ground_state": {"method": "r²SCAN+rVV10", "program": "dft", "energy_above_hull_meV_per_atom": 25, "magnetic_order": "none"}, "notes_on_the_results": {"notes": ["The interpolation misses further points near the edges by about 12 meV, which is more than our check allows. So the figures are only a guide, and aren't counted as this crystal's values.", "The bands are r²SCAN's, corrected by a fit to HSE06's own levels at 34 k-points. Near the edges the fit misses a point that is left out of it by about 5 meV, on average.", "The bands have a gap of 0.26 eV, against a gap of 0.15 eV in r²SCAN with spin–orbit coupling. HSE06 was made self-consistent on a thin k-mesh, which can widen a narrow gap by about 0.05 eV.", "Within 0.3 eV of their bottom, the conduction bands have minima at A (one valley). Valleys with a barrier of under 15 meV between them count as one.", "The undoped crystal's own electrons and holes change the coefficient by 10 μV/K or more up to 10¹⁸ per cm³ at 600 K and up to 10¹⁹ at 900 K, and the second set's often at heavier doping and lower temperature too. Those values hang on the gap, and on giving electrons and holes the same relaxation time.", "A null Seebeck coefficient at one doping is where the Fermi level would lie over 0.5 eV beyond the gap, which wasn't calculated.", "The highest power factor is sought among the dopings of 10¹⁷ to 10²¹ per cm³ that give the coefficient the carriers' own sign, and leave the Fermi level within 0.5 eV of the gap. At 300, 600 and 900 K it is still rising at one of those limits. At 300 and 600 K its coefficient is under 100 μV/K in size, so the carriers' own conduction of heat would leave a poor thermoelectric.", "The remaining notes are on the crystal's structure and ground state.", "In r²SCAN+rVV10, a gap as narrow as this crystal's is often half the real one, or less."]}, "run_times": {"this_property": ["r²SCAN single point, 2 runs (12 atoms): 6 s (36 k-points) and 10 s (162 k-points) on 4 vCPUs (AMD EPYC).", "r²SCAN single point with band energies (12 atoms, 144 k-points, bands at 71 k-points): 12 s on 16 vCPUs (AMD EPYC).", "r²SCAN single point with band energies, 2 runs (12 atoms, 144 k-points): 10 s (bands at 3 k-points) and 12 s (bands at 20 k-points) on 4 vCPUs (AMD EPYC).", "r²SCAN+SOC single point with band energies, 4 runs (12 atoms, 98 k-points): from 16 s (bands at 10 k-points) to 33 s (bands at 47 k-points) on 16 vCPUs (AMD EPYC), summing to 94 s.", "Gaussian-process model of a hybrid's correction to the bands, 3 runs: 1 to 2 s each on 4 vCPUs (AMD EPYC), summing to 5 s.", "HSE06+SOC single point with band energies, 4 runs (12 atoms, 16 k-points, light settings): from 85 s (bands at 6 k-points) to 2.2 min (bands at 9 k-points) on 32 vCPUs (AMD EPYC), summing to 6.8 min.", "BoltzTraP2, band interpolation and Boltzmann transport (12 atoms, 11 bands, 53 irreducible k-points): 5 s on 4 vCPUs (AMD EPYC).", "BoltzTraP2, band interpolation and search for valleys (12 atoms, 11 bands, 53 irreducible k-points): 3 s on 4 vCPUs (AMD EPYC).", "Together these used 4.2 vCPU-hours."]}}